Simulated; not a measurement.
{"film": "amorphous In–Ga–Zn oxide (In:Ga:Zn = 1:3:2)", "defect": "an oxygen vacancy", "method": "Plane-wave PAW DFT in VASP 6.6.1, with the potentials In_d, Ga_d_GW, Zn, O and H, at 450 eV, in a periodic amorphous cell of about 72 metal atoms, made self-consistent at the one k-point (¼, ¼, ¼). Each run begins with a rough one in PBEsol, which in a charged cell gives a BRMIX warning, as it starts from neutral atoms. Every run is a single point at a structure that r²SCAN relaxed in our DFT code, in a cell that a learned potential had quenched. A defect's structure is a minimum from a search about one site. It needn't be the lowest there, nor its charge the stable one. The cell has one defect for about 100 O, and a uniform background cancels any charge. Its O are matched to the perfect film's by the least movement, which also names any vacant site, and a distance from the defect is from the nearest of that site and its H. r²SCAN and LAK are meta-GGAs, and HSE06 is a screened hybrid. A quadrupole coupling, as NMR sees it, is C_Q = eQV_zz/h, where V_zz is the largest principal value in size of the electric field gradient at the nucleus, with the atoms at rest and no spin. η is that tensor's asymmetry, from 0 to 1, and near 1 the sign of C_Q means little. Q is 2.85783 for ²H, −25.58 for ¹⁷O, 772 for ¹¹⁵In, 107 for ⁷¹Ga and 122 for ⁶⁷Zn, in mb (Pyykkö, Mol. Phys. 116, 1328, 2018), the last good to 8%. The cores are frozen, so their polarisation is left out. The atoms described are any H, any hydroxyl's O, the nearest metal to any H on metal and, where electrons are trapped, the nearby metal or pair of metals whose spheres gain most s electrons in r²SCAN. Beside an H, those must also match the metals that hold the electrons in our DFT code. If that leaves no O or no metal, the most changed one is added, which is that within 4 Å whose 1s level the defect moves most, up or down. In, Ga and Zn count as bonded to O within 2.65, 2.35 and 2.5 Å, and to H within 2.45, 2.2 and 2.25, and H to O within 1.3.", "film's_making": "The film is modelled by 8 cubic, periodic and stoichiometric cells of 168 atoms, with no surface and no hydrogen of their own. A learned potential cooled each from a melt, at 10 K/ps from 1,900 to 700 K, at no pressure. r²SCAN relaxed the cells to zero pressure, though a cube keeps a shear stress of about 1 GPa, and aged them: it put a vacancy (neutral, and +2) or a proton at each O, or a hydride beside each metal atom, relaxed, undid that and relaxed again, and kept any form that was over 0.04 eV lower with no O–O or metal–metal bond. A wider search can still find lower ones. A sputtered or ALD film isn't made so, and its structure may differ.", "known_errors": "Against PySCF's r²SCAN with all electrons in 11 small molecules, the gradients at In, Ga and Zn were on average 10 to 12% too small with the usual potentials, and 2 to 4% with semicore ones, which free the next s and p shells. With either they were about 4% too small at O, and 3% too large at H. In four cells of amorphous InGaZnO₄, semicore potentials raised In's by 10%, Ga's by 9% and Zn's by 4%. No value here is corrected for that. In five defects' cells with the usual potentials, a cutoff of 600 eV or four k-points moved an element's in r²SCAN by under 1% on average. No larger cell was tried, and no second code has repeated a film.", "lab_check": "Against seven measured couplings of Zn, Ga and O in crystalline oxides and hydroxides, r²SCAN's median miss was 20%, which misses our bar of 15%, LAK's 20% and HSE06's 18%. r²SCAN's were 20 to 26% too small at three Ga, 43% at the one Zn, and up to 17% too large at three O. With semicore potentials, which we tried afterwards, its median miss was 18%. We found none at In or H, or in a film.", "series": "Quadrupole couplings: oxygen vacancies in amorphous In–Ga–Zn oxide (In:Ga:Zn = 1:3:2)", "cell": {"name": "cell 7, site 116", "atoms_with_no_defect": "In12 Ga36 Zn24 O96", "side_Å": 12.93, "film's_density_g/cm³": 5.48}, "charge": "0", "metals_about_the_vacant_site_in_the_perfect_film": "In2Zn2", "atoms_within_4_Å_of_the_defect_or_described_below,_by_their_numbers_in_this_cell,_xyz_in_Å": "the vacant site: 0.00 0.00 0.00; Zn 63: 0.58 -1.28 0.00; In 4: -1.52 0.17 -0.94; Zn 55: 0.95 1.92 -0.79; O 114: 1.26 -1.07 1.85; O 101: 1.80 1.89 1.01; O 85: -0.67 2.10 -1.74; O 107: -0.80 1.80 2.29; O 89: -0.34 -3.03 0.47; O 83: 2.70 -1.44 -0.51; In 2: -0.18 -0.02 3.13; O 153: 1.92 0.67 -2.39; O 98: -2.93 1.27 0.27; Zn 57: 3.14 0.16 0.74; O 74: -2.68 -1.80 -0.91; Ga 17: 0.63 2.98 2.00; Ga 18: -1.54 -3.25 -0.92; O 134: -1.54 -1.52 3.13; Ga 41: -2.64 2.04 1.92", "nuclei": [{"nucleus": "¹⁷O of atom 101", "is": "the most changed O within 4 Å", "neighbours_(and_how_many_O_each_metal_has)": "Ga at 1.88 Å (4 O), Zn at 1.99 Å (4 O), Zn at 2.08 Å (5 O), Zn at 2.20 Å (4 O)", "from_the_defect_Å": 2.79, "in_the_perfect_film": "Ga at 1.87 Å (4 O), Zn at 2.02 Å (5 O), Zn at 2.04 Å (4 O)", "moved_from_there_Å": 0.3, "in_the_perfect_film_in_r²SCAN": {"C_Q_MHz": 1.96, "η": 0.81}, "C_Q_MHz": {"r²SCAN": 3.7, "LAK": 3.57, "HSE06": 3.78}, "η": {"r²SCAN": 0.63, "LAK": 0.6, "HSE06": 0.68}}, {"nucleus": "¹¹⁵In of atom 4", "is": "a metal with a share of the trapped electrons", "neighbours": "O at 2.16, 2.25, 2.27 and 2.28 Å; nearest metal Zn at 2.72 Å", "from_the_defect_Å": 1.8, "in_the_perfect_film": "O at 2.08, 2.13, 2.13, 2.14 and 2.16 Å; nearest metal Ga at 2.97 Å", "moved_from_there_Å": 0.33, "s_electrons_gained_in_r²SCAN": 0.14, "in_the_perfect_film_in_r²SCAN": {"C_Q_MHz": 259, "η": 0.49}, "C_Q_MHz": {"r²SCAN": -319, "LAK": -327, "HSE06": -340}, "η": {"r²SCAN": 0.85, "LAK": 0.8, "HSE06": 0.83}}, {"nucleus": "⁶⁷Zn of atom 63", "is": "a metal with a share of the trapped electrons", "neighbours": "O at 1.99, 2.03 and 2.18 Å; nearest metal In at 2.72 Å", "from_the_defect_Å": 1.41, "in_the_perfect_film": "O at 1.94, 1.96, 1.97 and 2.06 Å; nearest metal Zn at 2.96 Å", "moved_from_there_Å": 0.58, "s_electrons_gained_in_r²SCAN": 0.05, "in_the_perfect_film_in_r²SCAN": {"C_Q_MHz": 21.9, "η": 0.66}, "C_Q_MHz": {"r²SCAN": -14.7, "LAK": -15.5, "HSE06": -15.5}, "η": {"r²SCAN": 0.99, "LAK": 0.95, "HSE06": 0.95}}], "other_atoms_within_4_Å": {"columns": "the atom (and its neighbours), its distance from the defect in Å, C_Q in MHz in the perfect film in r²SCAN, the same here in r²SCAN, LAK and HSE06, and η here in r²SCAN", "rows": ["Zn 55 (4 O) 2.28 39.7 -28.7 -29.0 -30.0 0.60", "O 114 (InGaZn, was InGaZn2) 2.48 -3.35 -3.77 -3.70 -3.89 0.99", "O 85 (InGaZn) 2.81 4.76 4.82 4.43 4.99 0.95", "O 107 (InGa2) 3.02 5.53 5.87 5.38 6.15 0.10", "O 89 (Ga2Zn) 3.08 5.68 5.32 4.91 5.54 0.33", "O 83 (GaZn3) 3.10 -1.89 2.17 2.05 2.27 0.92", "In 2 (5 O) 3.13 172 234 232 245 0.94", "O 153 (InZn3, was InZn2) 3.14 -3.47 -3.20 -3.01 -3.40 0.50", "O 98 (InGa2) 3.20 4.12 4.49 4.11 4.75 0.46", "Zn 57 (4 O) 3.23 35.9 15.9 16.3 16.3 0.47", "O 74 (InGa2) 3.35 3.56 -2.46 -2.28 -2.66 0.79", "Ga 17 (4 O) 3.65 -13.7 -11.4 -11.4 -12.0 0.64", "Ga 18 (4 O) 3.71 -8.0 5.7 5.9 6.0 0.67", "O 134 (In2Zn) 3.80 5.32 5.17 4.90 5.28 0.49", "Ga 41 (4 O) 3.85 -8.6 10.4 10.5 11.1 0.87"]}, "run_times": ["r²SCAN ground state, with core levels and field gradients, in VASP, 2 runs (167 to 168 atoms): 745 to 778 s each on 16 vCPUs (AMD EPYC, Intel Xeon).", "LAK ground state, with core levels and field gradients, in VASP (167 atoms): 844 s on 16 vCPUs (Intel Xeon).", "HSE06 ground state, with core levels and field gradients, in VASP (167 atoms): 3,748 s on 16 vCPUs (Intel Xeon)."]}